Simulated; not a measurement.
{"formula": "Sr3LaV3O12", "space_group": "Cm", "property": "band gap under pressure", "method": {"name": "r²SCAN, from cells of slightly less and more volume with the shape and atoms relaxed, at 0 K", "program": "dft", "known_error": "In our tests of r²SCAN on nine mostly stiff crystals without moments, the gap's dE/d ln V was on average 1.0 eV from the measured one and its dE/dP 7 meV per GPa, though a soft crystal's error per GPa can be many times that."}, "notes": ["The remaining notes are on the crystal's structure and ground state.", "In our tests on thirteen oxides of pentavalent V, the gap in r²SCAN was from 13% narrower than the measured one to 30% wider, and more often wider."], "caution": "Some of these results are doubtful; see the notes after them.", "structure": {"cell": {"a": 21.058, "b": 5.577, "c": 9.244, "beta": 94.55}, "sites": [["Sr", "2a", 0, 0, 0], ["Sr", "2a", 0.0628, 0, 0.6597], ["Sr", "2a", 0.1967, 0, 0.0028], ["Sr", "2a", 0.3993, 0, -0.0028], ["Sr", "2a", 0.5385, 0, 0.3138], ["Sr", "2a", 0.8704, 0, 0.6516], ["La", "2a", 0.3209, 0, 0.3337], ["La", "2a", 0.6766, 0, 0.6408], ["V", "2a", 0.1372, 0, 0.3464], ["V", "2a", 0.2644, 0, 0.6629], ["V", "2a", 0.467, 0, 0.6663], ["V", "2a", 0.5957, 0, 0.9784], ["V", "2a", 0.8033, 0, 0.0053], ["V", "2a", 0.9274, 0, 0.3204], ["O", "2a", 0.0803, 0, 0.2069], ["O", "2a", 0.1892, 0, 0.7183], ["O", "2a", 0.2101, 0, 0.2803], ["O", "2a", 0.3194, 0, 0.8032], ["O", "2a", 0.4041, 0, 0.5336], ["O", "2a", 0.5203, 0, 0.0398], ["O", "2a", 0.5402, 0, 0.5999], ["O", "2a", 0.6475, 0, 0.1236], ["O", "2a", 0.7448, 0, 0.8631], ["O", "2a", 0.8522, 0, 0.3746], ["O", "2a", 0.8766, 0, 0.9388], ["O", "2a", 0.9771, 0, 0.4734], ["O", "4b", 0.1057, 0.2488, 0.8747], ["O", "4b", 0.125, 0.2415, 0.4562], ["O", "4b", 0.2712, 0.2495, 0.5573], ["O", "4b", 0.2993, 0.2415, 0.104], ["O", "4b", 0.4391, 0.2498, 0.2179], ["O", "4b", 0.4617, 0.2473, 0.7731]], "relaxed_in": "r²SCAN", "starting_structure": "a calculated one from the Materials Project"}, "values": {"gap_slope_with_pressure_meV_per_GPa": null, "gap_slope_with_log_volume_eV": null, "least_direct_gap_slope_with_log_volume_eV": null, "hydrostatic_bulk_modulus_GPa": 83.6}, "ground_state": {"method": "r²SCAN", "program": "dft", "energy_above_hull_meV_per_atom": 33, "band_gap_eV": 3.78, "magnetic_order": "none"}, "notes_on_the_results": {"notes": ["With 2% less and more volume (steps of 0.02 in ln V), and the shape and atoms relaxed, the pressure changes by +1.79 and −1.56 GPa, which is a bulk modulus of 83.6 GPa. Each 1% of volume changes a by 0.42%, b by 0.37% and c by 0.23%, and the angles too.", "The r²SCAN gap changes by +47 meV when squeezed and by −57 meV when stretched. Those make no single slope. The squeezed side alone gives a dE/d ln V of −2.37 eV and the stretched side −2.84, and neither counts as a result.", "The least direct gap is given no slope, since the cell folds the bands of a smaller one.", "A small strain leads to a lower energy, so the structure may be unstable, and these results are for it with its symmetry kept."]}, "run_times": {"this_property": ["r²SCAN relaxation in a fixed cell, 9 runs (38 atoms, 80 k-points): from 44 s (4 steps) to 5.7 min (6 steps) on 16 vCPUs, summing to 25 min.", "r²SCAN single point with band energies, 3 runs (38 atoms, 25 k-points): from 23 s to 47 s (both of those: bands at 30 k-points) on 16 vCPUs, summing to 1.7 min.", "Together these used 7.1 vCPU-hours."]}}